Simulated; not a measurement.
{"formula": "TiIr2.25Zn0.75", "space_group": "Pm-3m", "property": "random alloy", "of": {"alloy": "Ti(Ir1-xZnx)3", "x": 0.25}, "method": {"name": "r²SCAN on a special quasirandom cell of 64 atoms, at 0 K and without the entropy of mixing", "program": "The DFT code, and icet 4.0 for the arrangement", "known_error": "We have no test on such alloys, and in our tests on eight alloys of two metals, the mixing energy missed the measured or fitted one by 17 meV per atom on average, and by 48 in Cu–Au."}, "notes": ["The distances are means over each shared site's 12 nearest atoms.", "The formation energy is relative to ω-Ti (lower in r²SCAN than its usual form), fcc Ir and hcp Zn.", "Our list of phases has no other structure of this formula, so none was compared."], "structure": {"cell": {"a": 3.85}, "sites": [["Ti", "1a", 0, 0, 0], [{"Ir": 0.75, "Zn": 0.25}, "3c", 0, 0.5, 0.5]], "relaxed_in": "r²SCAN", "starting_structure": "one between the relaxed TiIr3 and TiZn3, both begun in the structure of TiIr3, which is a measured one from the Crystallography Open Database"}, "values": {"mixing_energy_meV_per_atom": -47.5, "interaction_parameter_eV_per_shared_site": -0.338, "formation_energy_eV_per_atom": -0.69, "net_spin_moment_μB_per_atom": 0.0, "density_g_per_cm3": 15.41, "volume_Å3_per_atom": 14.26, "volume_above_vegards_law_percent": -0.6, "mean_nearest_neighbour_distances_Å": {"Ti–Ir": 2.71, "Ti–Zn": 2.78, "Ir–Ir": 2.73, "Ir–Zn": 2.7, "Zn–Zn": 2.75}}, "ground_state": {"method": "r²SCAN", "program": "dft", "energy_above_hull_meV_per_atom": 106}, "notes_on_the_results": {"notes": ["Among measured and predicted phases the hull is of TiIr2Zn (Fm-3m) and TiIr3 (Pm-3m), and lies 153 meV per atom below the end members in this structure, from which the mixing energy is taken.", "The mixing energy takes the end members on the cell's own k-points, and would be −47.9 meV per atom with them on their usual meshes. In our tests on small cells of metals, the k-points left errors of up to 4 meV per atom in the mixing energy.", "The cell's spins were started in the antiferromagnetic order that was found for TiZn3. No other start was tried, so a lower state may exist, and a real alloy's spins may be disordered. The mixing energy is taken from each end member's own lowest state, which for TiIr3 has no moments.", "The cell ended with next to no moment.", "The structure is the supercell's average, in TiIr3's symmetry, and the atoms lie up to 0.17 Å from its sites. A learned potential took the relaxation's first steps, and DFT finished it."]}, "run_times": {"this_property": ["r²SCAN single point, 24 runs: from 4 s (4 atoms, 9×9×9 k-mesh, light settings) to 14 s (8 atoms, 432 k-points, spin-polarised, light settings) on 4 vCPUs (AMD EPYC), summing to 2.6 min.", "r²SCAN single point (64 atoms, 5×5×5 k-mesh): 4.0 min on 16 vCPUs (AMD EPYC).", "r²SCAN relaxation, 7 runs (4 atoms): from 5 s (500 k-points, 6 steps) to 13 s (3,456 k-points, 4 steps) on 4 vCPUs (AMD EPYC), summing to 57 s.", "r²SCAN relaxation, 2 runs (64 atoms, 48 k-points, spin-polarised, 4 steps): 7.8 min each on 16 vCPUs (AMD EPYC).", "r²SCAN single point with band energies, 2 runs: 7 s (4 atoms, 686 k-points, bands at 140 k-points) and 14 s (8 atoms, 9×9×9 k-mesh, bands at 72 k-points, spin-polarised) on 4 vCPUs (AMD EPYC).", "r²SCAN single point with density of states (4 atoms, 2,916 k-points): 7 s on 4 vCPUs (AMD EPYC).", "r²SCAN+SOC single point with density of states (4 atoms, 2,916 k-points): 9 s on 16 vCPUs (AMD EPYC).", "The learned potential PET-MAD, first guess at the structure, which DFT may not use (4 atoms): 14 s on 4 vCPUs (AMD EPYC).", "The learned potential PET-OMat, relaxations of the shaken end members, with the choice of their supercell (64 atoms): 28 s on 4 vCPUs (AMD EPYC).", "icet and the learned potential PET-OMat, search for a special quasirandom structure, and its relaxation to start DFT from (64 atoms): 34 s on 4 vCPUs (AMD EPYC).", "Together these used 5.6 vCPU-hours.", "Of these, the runs added for a random alloy's supercell (methods run: r²SCAN, a learned potential) used 5.6 vCPU-hours.", "A calculation may also rest on runs that weren't added for it.", "Its runs, timed or not, include those on its pure end members."]}}